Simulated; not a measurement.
{"formula": "La4Al13", "space_group": "C2/m", "property": "optical response and colour of a metal", "method": {"name": "r²SCAN", "program": "dft", "known_error": "In our tests on 21 metals, its reflectance near 633 nm missed the measured one by 4 percentage points in the median, but by 19 to 28 in copper, TiN and AuAl₂, and in an earlier test by 38 in VN."}, "notes": ["The spectrum is that of independent particles, without local fields or spin–orbit coupling. The free electrons' damping isn't calculated, but taken as 0.1 eV. The transitions between bands are smeared by 0.1 eV, and their lifetimes, which would smooth peaks and dips, are left out.", "A reflectance is a flat surface's at normal incidence, and the colour is that of its mirror reflection in daylight. They and ε are means over polarisations. The film is free-standing and has that mean ε, and the sunlight is AM1.5G. The sphere is far smaller than the wavelength, and a value for a range is a mean over photon energy.", "r²SCAN misplaces the f levels of La, so the transitions from or to them are unreliable.", "The lowest plasmon is taken as the first energy at which ε₁ rises through zero with an ε₂ under 2, or under 5 if that zero is sharp. The strongest peak of energy loss can lie far higher. Over 8 eV ε₁ often grazes zero, so the plasmon can be many eV wide, and another zero could have counted. Its energy hasn't been tested against measurement."], "structure": {"cell": {"a": 19.7, "b": 4.446, "c": 8.808, "beta": 101.14}, "sites": [["La", "4i", 0.2215, 0, 0.6736], ["La", "4i", 0.4564, 0, 0.2484], ["Al", "2a", 0, 0, 0], ["Al", "4i", 0.0627, 0, 0.4902], ["Al", "4i", 0.1408, 0, 0.9738], ["Al", "4i", 0.1543, 0, 0.2915], ["Al", "4i", 0.2887, 0, 0.0631], ["Al", "4i", 0.3709, 0, 0.5539], ["Al", "4i", 0.3963, 0, 0.8787]], "relaxed_in": "r²SCAN", "starting_structure": "a calculated one from the Open Quantum Materials Database"}, "values": {"unscreened_plasma_energy_of_free_electrons_eV": 2.69, "least_unscreened_plasma_energy_over_polarisations_eV": 2.26, "polarisation_of_plasmon_and_onset": "in the direction in which the crystal conducts best", "lowest_plasmon_eV": 13.26, "interband_onset_eV": null, "reflectance_percent": {"450 nm": 64, "550 nm": 64, "633 nm": 64, "650 nm": 64}, "permittivity_at_633_nm": {"ε1": -7.0, "ε2": 29}, "interband_ε2": {"0.5 eV": 87, "0.75 eV": 63, "1 eV": 51, "1.25 eV": 45, "1.5 eV": 39, "2 eV": 28, "3 eV": 15, "5 eV": 7.1}, "plasmonic_quality_−ε1/ε2_at_633_nm": 0.24, "colour_CIELAB": {"L*": 84, "a*": 0, "b*": 0, "C*": 0}, "sunlight_absorbed_by_an_opaque_piece_percent": 35, "daylight_through_a_10_nm_film_percent": 16, "width_of_hyperbolic_range_eV": 0.0, "absorption_of_a_small_sphere_in_water_um2_per_um3": {"400 to 700 nm": 12, "700 to 1350 nm": 3.5}, "mean_interband_ε2_from_800_to_2500_nm": 54}, "ground_state": {"method": "r²SCAN", "program": "dft", "energy_above_hull_meV_per_atom": 90, "magnetic_order": "none"}, "notes_on_the_results": {"notes": ["The free electrons' plasma energy is 2.69 eV (3.1 along b, 2.6 at 20° from a and 2.3 at 31° from c). The plasmon is given for light polarised in the direction in which the crystal conducts best. With the transitions between bands, the lowest plasmon lies at 13.26 eV, where that polarisation's ε₁ rises through zero and ε₂, with the free electrons' part, is 0.15.", "For light polarised in the direction in which the crystal conducts best, the ε₂ of the transitions between bands is already over 1 at 0.3 eV, the lowest energy that is looked at, so no onset is given. A clear window, in which it stays under 1 just above the plasmon, is looked for only where the plasmon lies under 5 eV.", "At 633 nm, depending on the polarisation, the reflectance runs from 59 to 68%, a contrast of 9 points.", "The absorption of a small sphere of it in water has no strong, clear peak between 0.5 and 5 eV, but rises to 71 μm² per μm³ by 5 eV. The sphere's plasmon needs ε₁ near −3.5 and a small ε₂.", "From 0.3 eV, the lowest energy that is looked at, to 1.60 eV, ε₁ is negative for one polarisation and positive for another. But to count as hyperbolic it has to be larger in size than ε₂ in both, and no such range is 0.05 eV wide. Within that stretch it comes nearest at 0.65 eV, where ε is −25 + 90i along b and 19 + 68i at 38° from c."]}, "run_times": {"this_property": ["r²SCAN single point with independent-particle optics (17 atoms, 200 k-points, 100-point k-mesh for the optics, 197 bands, k·p interpolation between the k-points): 55 s on 16 vCPUs (AMD EPYC)."]}}